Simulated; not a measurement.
{"title": "Fe dissolved in ZrSi₂", "series": ["Fe in silicides, between the sites", "Fe in silicides, on a metal's site", "Fe in silicides, on a non-metal's site", "Guests in ZrSi₂, between the sites", "Guests in ZrSi₂, on the Si site", "Guests in ZrSi₂, on the Zr site"], "method": "Plane-wave PAW DFT in our DFT code, in a neutral periodic cell of the ideal crystal, of fixed size, at 0 K, with no zero-point energy or spin–orbit coupling. The learned potential PET-MAD-S 1.6 proposed starting structures, and gives none of the values. r²SCAN relaxed them with quicker settings: a 2×2×2 k-mesh, a smearing of 0.2 eV, coarser grids, larger cores for a host's late metals, and plane waves that fade out around 390 eV. r²SCAN's energies are single points at those structures, on a 5×5×5 mesh (interpolated from a coarser one) with that cutoff at 510 eV and a search for lower electronic and magnetic states, and are extrapolated from a smearing of 0.1 eV to none. PBEsol, RPBE and optB86b-vdW gave single points on the coarse mesh, with spin only where r²SCAN has moments and with those structures stretched to each one's own lattice, and take r²SCAN's correction for the mesh.", "definitions": "A solution energy is that of putting one guest atom in the crystal, and is positive where that costs energy. The guest comes from body-centred cubic Fe, whose atoms' moments, in μB, are 2.6 in r²SCAN, 2.1 in PBEsol, 2.2 in RPBE and 2.1 in optB86b-vdW. A removed host atom goes to a reservoir at either of two limits. Each is where the host meets that pure element (hexagonal close-packed Zr; diamond-cubic Si) or, if that comes first, where the other element's vacancies cost nothing. Each method has its own limits, which are named as in r²SCAN. These are outer bounds, which ignore antisites, the host's other compounds and any that the guest would form. A relaxation volume is by how much the defect would swell the crystal at a fixed shape (which the bulk modulus also assumes), from the cell's pressure. The strain energy is roughly what that swelling would take off the solution energy, and hasn't been taken off. A route's highest saddle includes the making of any vacancy, and so is its activation energy in equilibrium, along its easiest direction. Routes and sites that aren't listed aren't compared, and may be lower.", "known_errors": "These solution energies haven't been checked against measurements. Interstitials' barriers in compounds haven't been checked against measurements. In compounds, activation energies were on average 51% off the measured ones, and 9 of 10 were too high. That misses our mark for the values. In tests, a final mesh 1.6 times as dense moved 9 solution energies by 0.03 eV on average (0.9% of their size, and 0.06 eV at most). Cells of twice the size moved 15 solution energies by 0.05 eV on average (1.4% of their size, and 0.19 eV at most). VASP in our DFT code's place moved 9 solution energies by 0.01 eV on average (0.3% of their size, and 0.03 eV at most).", "doubts": ["Some of these results are doubtful; see the notes after them."], "host": {"name": "ZrSi₂", "structure": "ZrSi₂ type (C49)", "space_group": "Cmcm (63)", "r²SCAN lattice constants, Å": [3.688, 14.868, 3.666], "r²SCAN bulk modulus, GPa": 133, "supercell": "120 sites, at least 13.93 Å from their images", "formation energy, eV per atom": {"r²SCAN": -0.66, "PBEsol": -0.76, "RPBE": -0.63, "optB86b-vdW": -0.67}, "r²SCAN mean Bader charges, e": {"Zr": 1.44, "Si": -0.72}, "r²SCAN chemical potentials, in eV from the pure elements'": {"Zr-rich (where Si vacancies cost nothing)": {"Zr": -0.4, "Si": -0.79}, "Si-rich": {"Zr": -1.99, "Si": 0.0}}}, "sites": {"on the Zr site": {"solution energy, eV": {"against pure Zr": {"r²SCAN": 3.52, "PBEsol": 3.29, "RPBE": 3.09, "optB86b-vdW": 3.26}, "Zr-rich (where Si vacancies cost nothing)": {"r²SCAN": 3.12, "PBEsol": 3.29, "RPBE": 2.86, "optB86b-vdW": 3.26}, "Si-rich": {"r²SCAN": 1.53, "PBEsol": 1.01, "RPBE": 1.2, "optB86b-vdW": 1.25}}, "agreement": "r²SCAN, PBEsol, RPBE and optB86b-vdW put its value against pure Zr from 3.09 to 3.52 eV, a spread of 12% of r²SCAN's value.", "in r²SCAN": {"guest's nearest atoms' distances, Å": {"Si": [2.46, 2.48, 2.48, 2.49, 2.72, 2.73, 2.76, 2.76]}, "guest's Bader charge, e": 0.31, "guest's Bader volume, Å³": 12.5, "guest's moment, μB": 2.59, "relaxation volume, Å³": -6.3, "those distances in the perfect crystal, Å": {"Si": [2.72, 2.72, 2.72, 2.72, 2.82, 2.82, 2.82, 2.82, 2.98, 2.98]}, "guest's distance from the site, Å": 0.47, "largest move of a host atom, Å": 0.16, "strain energy of the fixed cell, eV": 0.01, "atoms around the guest (x y z from it, Å)": "Si 0.00 -1.68 1.80; Si 1.84 -1.67 -0.02; Si -1.84 -1.67 -0.02; Si 0.00 -1.67 -1.84; Si 1.72 1.21 1.73; Si -1.73 1.21 1.73; Si 1.72 1.21 -1.78; Si -1.73 1.22 -1.78; Si 1.81 2.80 -0.02; Si -1.81 2.80 -0.02"}}, "on the Si site": {"solution energy, eV": {"against pure Si": {"r²SCAN": 0.9, "PBEsol": 1.24, "RPBE": 0.91, "optB86b-vdW": 1.1}, "Zr-rich (where Si vacancies cost nothing)": {"r²SCAN": 0.11, "PBEsol": 0.1, "RPBE": 0.08, "optB86b-vdW": 0.09}, "Si-rich": {"r²SCAN": 0.9, "PBEsol": 1.24, "RPBE": 0.91, "optB86b-vdW": 1.1}}, "agreement": "r²SCAN, PBEsol, RPBE and optB86b-vdW put its value against pure Si from 0.90 to 1.24 eV, a spread of 38% of r²SCAN's value.", "in r²SCAN": {"guest's nearest atoms' distances, Å": {"Si": [2.51, 2.51, 2.93, 2.93, 2.93, 2.93], "Zr": [2.71, 2.71, 2.71, 2.71]}, "guest's Bader charge, e": -0.13, "guest's Bader volume, Å³": 14.1, "guest's moment, μB": 2.76, "relaxation volume, Å³": 0.6, "those distances in the perfect crystal, Å": {"Si": [2.39, 2.39], "Zr": [2.72, 2.72, 2.72, 2.72, 2.98, 2.98]}, "guest's distance from the site, Å": 0.59, "largest move of a host atom, Å": 0.3, "strain energy of the fixed cell, eV": 0.0, "atoms around the guest (x y z from it, Å)": "Si 0.00 1.86 -1.68; Si 0.00 1.86 1.68; Zr -1.91 -0.21 1.91; Zr 1.91 -0.21 1.91; Zr -1.91 -0.21 -1.91; Zr 1.91 -0.21 -1.91; Si 0.00 -2.30 1.82; Si 0.00 -2.30 -1.82; Si -1.82 -2.30 0.00; Si 1.82 -2.30 0.00; Zr -1.86 2.91 0.00; Zr 1.86 2.91 0.00", "each Wyckoff site's energy over the lowest, with the quicker settings, eV": [["4c", 0.0], ["4c", 0.22]]}}, "added, as an interstitial": {"solution energy, eV": {"r²SCAN": -0.67, "PBEsol": -1.17, "RPBE": -0.93, "optB86b-vdW": -1.02}, "agreement": "r²SCAN, PBEsol, RPBE and optB86b-vdW put it from -1.17 to -0.67 eV, a spread of 75% of r²SCAN's value.", "in r²SCAN": {"form": "The guest lies off the sites, 2.0 Å from the nearest.", "guest's nearest atoms' distances, Å": {"Si": [2.2, 2.2, 2.2, 2.2, 2.21]}, "guest's Bader charge, e": -1.09, "guest's Bader volume, Å³": 13.3, "guest's moment, μB": 0.0, "relaxation volume, Å³": 8.5, "atoms around the guest (x y z from it, Å)": "Si 0.00 0.83 2.04; Si 0.00 0.83 -2.04; Si 2.03 0.84 0.00; Si -2.03 0.84 0.00; Si 0.00 -2.21 0.00; Zr 0.00 2.93 0.00; Zr -1.86 -1.35 1.86; Zr 1.86 -1.35 1.86; Zr -1.86 -1.35 -1.86; Zr 1.86 -1.35 -1.86", "strain energy of the fixed cell, eV": 0.01}}}, "compared": {"Zr-rich (where Si vacancies cost nothing)": {"lowest of these sites": {"r²SCAN": "interstitial", "PBEsol": "interstitial", "RPBE": "interstitial", "optB86b-vdW": "interstitial"}, "each route's highest saddle over the guest on its lowest site, eV": {"as an interstitial": {"r²SCAN": 3.85, "PBEsol": 4.01, "RPBE": 3.7, "optB86b-vdW": 3.92}, "by Zr vacancies": {"r²SCAN": 9.98, "PBEsol": 11.0, "RPBE": 9.59, "optB86b-vdW": 10.52}}, "lowest of these routes": {"r²SCAN": "as an interstitial", "PBEsol": "as an interstitial", "RPBE": "as an interstitial", "optB86b-vdW": "as an interstitial"}}, "Si-rich": {"lowest of these sites": {"r²SCAN": "interstitial", "PBEsol": "interstitial", "RPBE": "interstitial", "optB86b-vdW": "interstitial"}, "each route's highest saddle over the guest on its lowest site, eV": {"as an interstitial": {"r²SCAN": 3.85, "PBEsol": 4.01, "RPBE": 3.7, "optB86b-vdW": 3.92}, "by Zr vacancies": {"r²SCAN": 6.82, "PBEsol": 6.44, "RPBE": 6.27, "optB86b-vdW": 6.5}}, "lowest of these routes": {"r²SCAN": "as an interstitial", "PBEsol": "as an interstitial", "RPBE": "as an interstitial", "optB86b-vdW": "as an interstitial"}}}, "notes_on_the_results": {"doubts": ["In r²SCAN the guest and a vacancy on the Zr sites still repel by 0.30 eV when 6.34 Å apart. If that comes from the cell's size, that site's solution, binding and activation energies are off by up to as much.", "The route by Zr vacancies has doubts, which its own record lists."]}, "run_times": ["r²SCAN relaxation of the perfect supercell, in our DFT code (120 atoms): 83 s on 16 vCPUs (AMD EPYC).", "r²SCAN single points at the full cutoff, on the fine mesh with a search for lower electronic states, and on the coarse mesh, in our DFT code, 10 runs (120 to 121 atoms): 28 to 38 s each on one H100.", "single points in PBEsol, RPBE, optB86b-vdW, in our DFT code, 4 runs (120 to 121 atoms): 12 to 146 s each on one H100.", "relaxations of a reference crystal or molecule in each functional, in our DFT code, 8 runs (2 to 8 atoms): 6 to 105 s each on 8 vCPUs (AMD EPYC, AMD EPYC 9755).", "a search for single sites' forms with the learned potential PET-MAD-S 1.6, which only proposes structures, 2 runs (120 atoms): 155 to 157 s each on 4 vCPUs (AMD EPYC, Intel Xeon).", "r²SCAN relaxations of one site, in our DFT code, 2 runs (120 atoms): 490 to 931 s each on 8 vCPUs (Intel Xeon 6975P-C).", "a search for forms and paths with the learned potential PET-MAD-S 1.6, which only proposes structures, 2 runs (121 atoms): 2,261 to 2,289 s each on 8 vCPUs (AMD EPYC).", "a stretch of the search for the lowest path, which is many r²SCAN relaxations and elastic bands, in our DFT code, 2 runs (121 atoms): 1,106 to 1,349 s each on one H100.", "a search for forms and paths with the learned potential PET-OMat-S 1.0, which only proposes structures (121 atoms): 776 s on 8 vCPUs (AMD EPYC)."]}